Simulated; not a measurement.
{"formula": "Tl2AlPu3O12", "space_group": "C2/m", "property": "Bader charges", "method": {"name": "r²SCAN+U (U = 1 eV on Pu), with Bader's analysis of the density", "program": "our DFT code", "known_error": "In our tests on over 100 crystals, our DFT code's and VASP's mean charges of an element differed by 0.01 e in the median, and by about 0.3 e at most, in perchlorates, where our DFT code's match a calculation with all the electrons."}, "notes": ["Sites are numbered by element in the order of the structure's list, and are given only where an element's atoms differ by 0.05 e or more.", "A Bader charge is not an oxidation state: in a salt it's usually smaller, and in an alloy it also counts how the atoms share the space.", "Our own script averages the atoms' charges, and gives any maximum of the density on a bond between two like atoms of a non-metal or metalloid to those atoms.", "The values leave out spin–orbit coupling.", "The remaining notes are on the crystal's structure and ground state.", "With spin–orbit coupling a gap in r²SCAN+U is usually too narrow, so it needn't be nearer the real one than the gap without.", "r²SCAN+U can choose the wrong magnetic order, or give one to a crystal that really has none.", "With a U, an order of the f orbitals can distort a crystal far more than it really does."], "caution": "The crystal's structure or ground state is in some doubt; see the notes after the results.", "structure": {"cell": {"a": 12.146, "b": 7.774, "c": 7.173, "beta": 125.68}, "sites": [["Tl", "4i", 0.3692, 0, 0.6013], ["Al", "2a", 0, 0, 0], ["Pu", "2c", 0, 0, 0.5], ["Pu", "4e", 0.25, 0.25, 0], ["O", "4i", 0.0675, 0, 0.324], ["O", "4i", 0.225, 0, 0.84], ["O", "8j", 0.097, 0.2962, 0.7053], ["O", "8j", 0.1314, 0.1712, 0.0843]], "relaxed_in": "r²SCAN+U (U = 1 eV on Pu)", "starting_structure": "a calculated one from the Alexandria database"}, "values": {"mean_charges_e": {"Tl": 0.87, "Al": 2.6, "Pu": 2.71, "O": -1.04}, "charges_of_unlike_sites_e": {"Pu1": 2.58, "Pu2": 2.77, "O1": -1.07, "O2": -1.11, "O3": -0.92, "O4": -1.11}, "mean_basin_volumes_Å3": {"Tl": 31.1, "Al": 3.3, "Pu": 13.9, "O": 14.0}}, "ground_state": {"method": "r²SCAN+U", "program": "our DFT code", "energy_above_hull_meV_per_atom": 202, "magnetic_order": "antiferromagnetic"}, "notes_on_the_results": {"notes": ["The remaining notes are on the crystal's structure and ground state.", "The crystal's relaxation began in space group R-3m with 18 atoms in the primitive cell, and didn't keep that symmetry.", "The ground state's moments on plutonium are the spins alone, without the orbital moments that spin–orbit coupling brings. The real moments on plutonium, and their order, may be quite different, or they may vanish.", "The ground state's band edges weren't searched for again with spin–orbit coupling, so its gap with that may be too wide."]}, "run_times": {"this_property": ["Our DFT code, r²SCAN+U single point with Bader charges (36 atoms, 72 k-points, spin-polarised): 74 s on 16 vCPUs (Intel Xeon)."]}}